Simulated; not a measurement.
{"formula": "Y2Zr2O5Se2", "space_group": "I4/mmm", "property": "elastic stiffness", "method": {"name": "r²SCAN, from the stresses under strains of about 1% with the atoms relaxed, at 0 K", "program": "dft", "known_error": "In our tests of r²SCAN on semiconductors and insulators without moments, the bulk modulus was typically 6% from the measured one (167 crystals), and the shear modulus 4%, mostly too high (57)."}, "notes": ["The constants are the independent ones, in Voigt's notation, with x along a and y in the plane of a and b.", "The first three moduli are a polycrystal's, as Hill's means of Reuss's and Voigt's bounds, and they give the sound speeds and the Debye temperature. The hydrostatic bulk modulus is a single crystal's, in the limit of zero pressure. The minimum conductivity is Cahill's estimate of what vibrations alone would carry in the same solid fully disordered, at high temperature, and isn't the crystal's.", "An elastically stable crystal can still have unstable vibrations.", "The remaining notes are on the crystal's structure and ground state.", "The gap in r²SCAN is typically 20 to 30% too narrow, by our tests."], "structure": {"cell": {"a": 3.957, "c": 24.482}, "sites": [["Y", "4e", 0, 0, 0.3334], ["Zr", "4e", 0, 0, 0.08], ["O", "2a", 0, 0, 0], ["O", "8g", 0, 0.5, 0.1044], ["Se", "4e", 0, 0, 0.2069]], "relaxed_in": "r²SCAN", "starting_structure": "a calculated one from the Alexandria database"}, "values": {"bulk_modulus_GPa": 122, "shear_modulus_GPa": 52.3, "young_modulus_GPa": 137, "poisson_ratio": 0.31, "elastically_stable": true, "elastic_constants_GPa": {"C11": 226, "C12": 66.3, "C13": 85.8, "C33": 171, "C44": 34.1, "C66": 84.3}, "density_g_per_cm3": 5.18, "hydrostatic_bulk_modulus_GPa": 121, "bulk_modulus_bounds_GPa": [121, 122], "shear_modulus_bounds_GPa": [48.2, 56.3], "universal_anisotropy_index": 0.84, "bulk_over_shear_modulus": 2.33, "young_moduli_along_x_y_z_GPa": [181, 181, 121], "linear_compressibilities_along_x_y_z_per_TPa": [2.41, 2.41, 3.41], "longitudinal_sound_speed_km_per_s": 6.08, "transverse_sound_speed_km_per_s": 3.18, "mean_sound_speed_km_per_s": 3.55, "debye_temperature_K": 408, "minimum_lattice_thermal_conductivity_W_per_m_K": 1.0}, "ground_state": {"method": "r²SCAN", "program": "dft", "energy_above_hull_meV_per_atom": 43, "magnetic_order": "none"}, "run_times": {"this_property": ["r²SCAN relaxation in a fixed cell for the elastic constants, 4 runs (11 atoms, 128 k-points): from 12 s (5 steps) to 18 s (6 steps) on 16 vCPUs (AMD EPYC), summing to 57 s.", "r²SCAN relaxation in a fixed cell for the elastic constants (11 atoms, 128 k-points, 3 steps): 19 s on 4 vCPUs (AMD EPYC).", "Together these used 16 vCPU-minutes."]}}